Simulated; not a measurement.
{"material": "amorphous SiO₂/largely crystalline HfO₂ with an oxide layer of 50% Ga and 50% Tc", "family": "dipole layers between amorphous silica and largely crystalline hafnia", "design": {"dopant": "Ga", "codopant": "Tc", "share": 50}, "added_cations_1e14_per_cm2": {"Ga": 3.63, "Tc": 3.63}, "method": "Learned potentials made this structure. NEP89 quenched the two films, and PET-MAD relaxed them, and then, with every mass set to 25 u, melted the middle of the stack at 5000 K, held it at 3200 K for 4.5 ps, cooled it to 1400 K in 9 ps and then to 100 K, and relaxed it. r²SCAN at 500 eV (PAW, Γ point, dipole correction) then relaxed it for up to 12 steps, towards 0.12 eV/Å. Atoms tagged 0 stayed where the potentials put them, and those tagged 2 moved as one body. The undoped stacks' and crystalline oxides' values were calculated beforehand in the DFT code, with the same PAW files. A threshold shift is the vacuum step of a blank, which is the same stack with a layer of HfO₂, less this stack's. In trials with Tc alone, no chain of bonds joined the silica to the hafnia in 8 of 11 cells. The shift of such a cell is that of two separate faces with the oxide between them, and not of a bonded gate stack.", "check_against_measurements": "This method missed its check: for six elements, differences between mean shifts were 0.32 V off, where 0.25 was allowed and predicting no change gives 0.44. That supports a large change's direction, and not its size. The other quantities are unchecked. No measured shift was compared for Ga. No measured shift was compared for Tc.", "limits": "There is no silicon channel, gate metal or fixed charge, and the layer was put at the interface by hand. The potentials have no explicit long-range electrostatics. PET-MAD's energies favour large dipoles more than r²SCAN's do, so it probably exaggerates differences between layers. The slab's free faces can set its gap. The melt's height is fixed by an assumed volume for each oxide, which the added thickness mostly repeats.", "note": "This is one small glass. Its step scatters from glass to glass by 0.6 to 1.2 V, depending on the layer, so only the mean of many is a prediction. A state's shares are as the DFT code divides it among the atoms, and another division would give other shares.", "zero_of_the_shifts": "The blank only adds HfO₂ to HfO₂, which should shift nothing, yet its vacuum step lies 0.26 ± 0.05 V from that of the stack with no layer, for an unknown cause. So the zero of these shifts is unsure by about that much, and those from the blank were mostly more negative than the measured ones. This layer's mean shift is negative from the blank and positive from the stack with no layer, so the calculation doesn't show which way it moves a threshold.", "threshold_shift_of_all_cells_V": {"mean": -0.066, "standard_error": 0.079, "cells": 108, "mean_from_the_stack_with_no_layer": 0.228}, "r2SCAN": {"vacuum_step_hafnia_less_silica_eV": -0.429, "slab_gap_eV": 1.866, "highest_filled_state_shares": {"O": 0.93, "Si": 0.0, "Hf": 0.07, "Ga": 0.0, "Tc": 0.0}, "lowest_empty_state_shares": {"O": 0.48, "Si": 0.0, "Hf": 0.02, "Ga": 0.0, "Tc": 0.5}, "threshold_shift_V": -0.339, "largest_force_left_eV_per_angstrom": 0.331, "dopants": {"Ga": {"effective_coordination_number": 4.43, "oxygen_bond_angstrom": 1.898, "share_of_its_oxygens_on_Si": 0.29, "share_of_its_oxygens_on_Hf": 0.47}, "Tc": {"effective_coordination_number": 4.12, "oxygen_bond_angstrom": 1.738, "share_of_its_oxygens_on_Si": 0.06, "share_of_its_oxygens_on_Hf": 0.33}}, "Si_O_Si_bridges": 46, "oxygens_on_one_Si": 4, "O_O_bonds": 0}, "structure_from_the_learned_potentials": {"cell_angstrom": [10.5, 10.5, 31.0], "elements": "O Si Si O O Si Si O O Si O O O O O O Si Si O O O O O Si O O O O O Si O O Si Si Si O O O O O Si O Si O O Si O Si O O O O O O Si Si Si O Si O Si O O O O O Si Si Si O O O O O Hf O O O O O Hf O Hf O Hf O O O O Hf O O O O O Hf O Hf Hf O Hf O O Hf Hf O O O O Hf O O Hf O O Hf Hf O Hf Hf O Hf Hf O O O Hf O O O O Hf O Hf O O Hf Hf O O O O O O O O O O O O O O O O O O O O Ga Ga Ga O Tc O O Ga Tc Tc O O Tc O", "tags": "1000100101101101111100110000111110100111001011001001100111001011001001112222122121212212112222211222212112121122122112121111112121122112221111111111111111111111111111111111", "positions_angstrom": [[0.771, 3.914, 10.64], [0.858, 0.258, 6.798], [0.683, 7.931, 6.45], [0.767, 7.976, 8.081], [5.14, 3.596, 15.615], [5.648, 7.048, 6.705], [1.409, 3.101, 6.863], [4.308, 6.182, 12.577], [6.904, 7.275, 5.653], [2.726, 1.548, 12.374], [0.036, 9.277, 12.336], [8.52, 2.298, 8.326], [4.247, 1.983, 12.587], [5.574, 10.421, 12.398], [2.857, 6.079, 8.17], [2.394, 10.477, 12.61], [2.699, 6.382, 12.375], [5.294, 1.138, 13.507], [8.584, 7.76, 11.287], [1.869, 8.993, 10.451], [10.346, 3.455, 6.605], [1.143, 9.414, 5.916], [1.934, 2.432, 13.457], [9.325, 9.161, 11.282], [4.306, 6.373, 6.049], [8.108, 4.556, 7.104], [7.948, 8.412, 7.737], [8.141, 2.042, 5.853], [7.983, 10.043, 11.703], [7.741, 2.667, 9.704], [9.478, 5.482, 11.628], [2.332, 6.337, 10.785], [5.459, 6.57, 11.513], [8.178, 8.204, 6.116], [6.384, 9.53, 11.361], [1.36, 10.481, 8.321], [1.685, 6.778, 5.922], [2.302, 1.854, 10.829], [6.31, 9.482, 9.735], [2.21, 7.854, 12.852], [8.206, 0.493, 6.406], [6.148, 6.028, 7.853], [10.003, 3.988, 11.602], [6.993, 0.261, 7.501], [1.985, 5.15, 13.098], [1.654, 9.159, 12.072], [1.627, 2.932, 8.45], [8.802, 3.104, 6.929], [9.914, 9.498, 9.818], [5.395, 8.51, 7.434], [6.852, 3.969, 9.355], [6.939, 1.56, 10.497], [4.795, 6.377, 10.04], [9.749, 0.4, 6.92], [2.838, 5.842, 6.576], [2.043, 3.183, 9.966], [8.27, 6.247, 10.952], [6.855, 5.739, 11.564], [6.639, 9.308, 8.169], [1.596, 1.596, 6.23], [1.292, 3.862, 13.776], [2.412, 4.269, 6.29], [5.931, 8.067, 11.805], [6.723, 1.917, 13.557], [9.667, 7.594, 5.927], [8.064, 9.692, 5.411], [3.348, 5.744, 9.673], [0.899, 9.18, 9.171], [7.376, 5.182, 8.421], [8.355, 6.057, 9.345], [10.301, 3.692, 13.147], [3.351, 4.138, 9.926], [4.599, 6.403, 23.777], [4.269, 8.152, 25.588], [3.12, 9.903, 25.162], [7.078, 4.653, 25.542], [0.684, 4.613, 21.931], [9.522, 8.156, 25.585], [7.12, 9.906, 23.582], [4.67, 0.8, 14.923], [0.456, 1.153, 24.056], [2.372, 8.333, 19.853], [5.713, 4.652, 24.064], [0.946, 8.126, 21.985], [3.123, 2.903, 25.16], [1.825, 4.658, 25.538], [5.923, 8.201, 21.932], [7.126, 6.397, 23.58], [2.199, 0.157, 17.041], [9.806, 1.104, 20.134], [4.596, 2.903, 23.769], [4.595, 9.906, 23.778], [9.848, 6.407, 23.772], [1.824, 1.153, 25.528], [9.521, 4.658, 25.589], [7.573, 9.812, 21.428], [0.807, 6.553, 16.869], [8.376, 6.403, 25.165], [5.711, 1.155, 24.067], [9.519, 1.149, 25.584], [8.375, 2.904, 25.17], [3.846, 6.728, 20.998], [1.871, 2.907, 23.576], [4.911, 1.0, 19.971], [9.98, 4.579, 20.078], [7.126, 2.904, 23.584], [5.889, 1.25, 21.844], [9.847, 2.907, 23.78], [4.087, 10.01, 18.63], [1.719, 1.943, 18.246], [9.841, 9.903, 23.767], [7.08, 8.153, 25.534], [1.981, 2.931, 21.483], [1.871, 9.9, 23.575], [1.875, 6.403, 23.576], [7.197, 2.88, 21.407], [1.866, 6.424, 21.29], [4.265, 1.158, 25.588], [4.846, 5.0, 20.241], [3.123, 6.402, 25.163], [8.395, 4.822, 21.246], [4.687, 8.383, 20.13], [7.316, 6.575, 21.542], [8.472, 1.246, 21.738], [0.649, 2.914, 20.007], [6.912, 3.539, 17.561], [0.462, 4.657, 24.061], [10.287, 0.116, 15.56], [1.828, 8.155, 25.532], [3.612, 6.52, 15.629], [0.613, 6.117, 19.811], [8.374, 9.902, 25.164], [7.077, 1.157, 25.543], [1.85, 9.81, 21.385], [0.81, 1.084, 21.889], [4.268, 4.649, 25.583], [0.46, 8.157, 24.057], [5.709, 8.154, 24.064], [9.47, 4.557, 18.053], [8.522, 8.049, 21.622], [8.892, 9.971, 19.912], [6.268, 6.735, 16.335], [4.272, 7.33, 18.258], [3.068, 4.492, 21.051], [3.794, 10.047, 21.185], [1.178, 0.154, 19.555], [8.834, 2.98, 11.0], [8.47, 2.718, 19.702], [9.284, 1.243, 13.27], [6.154, 6.539, 19.895], [5.667, 3.009, 20.018], [8.445, 2.121, 16.0], [3.461, 2.314, 17.175], [1.36, 3.91, 17.748], [4.684, 9.06, 16.145], [7.713, 10.075, 14.996], [5.565, 1.42, 17.752], [6.192, 9.858, 19.955], [2.27, 9.513, 18.463], [7.786, 1.529, 12.155], [8.682, 2.818, 17.786], [4.473, 4.548, 18.172], [5.202, 3.237, 17.234], [9.494, 4.98, 15.615], [5.931, 4.681, 21.944], [4.145, 0.432, 16.676], [0.316, 4.97, 16.673], [8.885, 0.777, 14.952], [10.151, 1.656, 18.04], [3.044, 1.955, 19.983], [4.729, 7.374, 16.562], [1.356, 4.112, 15.352]]}, "structure_after_r2SCAN": {"cell_angstrom": [10.5, 10.5, 31.0], "elements": "O Si Si O O Si Si O O Si O O O O O O Si Si O O O O O Si O O O O O Si O O Si Si Si O O O O O Si O Si O O Si O Si O O O O O O Si Si Si O Si O Si O O O O O Si Si Si O O O O O Hf O O O O O Hf O Hf O Hf O O O O Hf O O O O O Hf O Hf Hf O Hf O O Hf Hf O O O O Hf O O Hf O O Hf Hf O Hf Hf O Hf Hf O O O Hf O O O O Hf O Hf O O Hf Hf O O O O O O O O O O O O O O O O O O O O Ga Ga Ga O Tc O O Ga Tc Tc O O Tc O", "tags": "1000100101101101111100110000111110100111001011001001100111001011001001112222122121212212112222211222212112121122122112121111112121122112221111111111111111111111111111111111", "positions_angstrom": [[0.936, 3.69, 10.758], [0.858, 0.258, 6.798], [0.683, 7.931, 6.45], [0.767, 7.976, 8.081], [5.546, 3.32, 15.543], [5.648, 7.048, 6.705], [1.409, 3.101, 6.863], [4.386, 6.068, 12.558], [6.904, 7.275, 5.653], [2.858, 1.48, 12.311], [0.113, 9.178, 12.341], [8.52, 2.298, 8.326], [4.31, 1.899, 12.829], [5.575, 10.352, 12.334], [2.857, 6.079, 8.17], [2.473, 10.423, 12.542], [2.778, 6.313, 12.385], [5.43, 0.972, 13.561], [8.651, 7.699, 11.318], [1.893, 8.927, 10.419], [10.346, 3.455, 6.605], [1.143, 9.414, 5.916], [1.88, 2.413, 13.164], [9.379, 9.102, 11.31], [4.306, 6.373, 6.049], [8.108, 4.556, 7.104], [7.948, 8.412, 7.737], [8.141, 2.042, 5.853], [8.019, 9.963, 11.719], [7.766, 2.678, 9.717], [9.659, 5.446, 11.423], [2.385, 6.234, 10.801], [5.541, 6.478, 11.506], [8.178, 8.204, 6.116], [6.43, 9.45, 11.359], [1.36, 10.481, 8.321], [1.685, 6.778, 5.922], [2.66, 1.758, 10.711], [6.345, 9.445, 9.738], [2.336, 7.811, 12.819], [8.206, 0.493, 6.406], [6.148, 6.028, 7.853], [10.098, 3.93, 11.587], [6.993, 0.261, 7.501], [2.024, 5.159, 13.183], [1.73, 9.094, 12.047], [1.627, 2.932, 8.45], [8.802, 3.104, 6.929], [9.93, 9.493, 9.844], [5.395, 8.51, 7.434], [6.852, 3.969, 9.355], [7.001, 1.543, 10.506], [4.846, 6.34, 10.037], [9.749, 0.4, 6.92], [2.838, 5.842, 6.576], [2.188, 3.085, 9.939], [8.36, 6.198, 10.922], [6.956, 5.669, 11.554], [6.639, 9.308, 8.169], [1.596, 1.596, 6.23], [1.335, 3.807, 13.734], [2.412, 4.269, 6.29], [5.997, 7.981, 11.801], [6.869, 1.718, 13.575], [9.667, 7.594, 5.927], [8.064, 9.692, 5.411], [3.397, 5.709, 9.655], [0.899, 9.18, 9.171], [7.376, 5.182, 8.421], [8.352, 6.085, 9.307], [10.302, 3.772, 13.172], [3.446, 4.1, 9.839], [5.055, 6.02, 23.746], [4.724, 7.77, 25.557], [3.576, 9.52, 25.131], [7.533, 4.27, 25.511], [1.125, 4.215, 21.888], [9.978, 7.773, 25.554], [7.576, 9.524, 23.551], [4.947, 0.457, 14.971], [0.912, 0.771, 24.025], [2.782, 7.933, 19.853], [6.169, 4.27, 24.032], [1.371, 7.745, 21.958], [3.579, 2.52, 25.129], [2.281, 4.276, 25.507], [6.355, 7.833, 21.907], [7.582, 6.014, 23.549], [2.712, -0.1, 17.091], [10.21, 0.718, 20.101], [5.052, 2.52, 23.738], [5.05, 9.523, 23.746], [10.303, 6.024, 23.741], [2.28, 0.771, 25.497], [9.977, 4.276, 25.558], [7.971, 9.451, 21.396], [1.416, 6.26, 16.985], [8.832, 6.021, 25.134], [6.167, 0.773, 24.036], [9.975, 0.766, 25.553], [8.83, 2.522, 25.139], [4.271, 6.327, 20.992], [2.327, 2.524, 23.545], [5.318, 0.592, 19.921], [10.394, 4.196, 20.075], [7.582, 2.521, 23.553], [6.339, 0.841, 21.801], [10.303, 2.525, 23.749], [4.516, 9.474, 18.599], [2.11, 1.627, 18.222], [10.296, 9.521, 23.736], [7.536, 7.77, 25.503], [2.407, 2.552, 21.44], [2.327, 9.518, 23.544], [2.331, 6.02, 23.544], [7.618, 2.499, 21.373], [2.282, 6.06, 21.239], [4.721, 0.775, 25.557], [5.288, 4.614, 20.211], [3.579, 6.02, 25.132], [8.824, 4.46, 21.248], [5.124, 7.962, 20.094], [7.757, 6.22, 21.518], [8.914, 0.875, 21.71], [1.078, 2.528, 19.958], [7.315, 2.83, 17.398], [0.918, 4.275, 24.03], [11.131, 0.185, 15.037], [2.283, 7.773, 25.501], [4.08, 5.948, 15.61], [0.983, 5.752, 19.792], [8.83, 9.52, 25.133], [7.533, 0.775, 25.512], [2.278, 9.432, 21.374], [1.25, 0.712, 21.853], [4.723, 4.266, 25.552], [0.916, 7.774, 24.026], [6.165, 7.772, 24.033], [9.836, 4.231, 18.032], [8.949, 7.698, 21.585], [9.265, 9.618, 19.849], [6.718, 6.328, 16.316], [4.666, 6.909, 18.2], [3.464, 4.092, 20.871], [4.209, 9.669, 21.15], [1.563, -0.245, 19.52], [8.884, 3.0, 10.966], [8.913, 2.381, 19.69], [9.53, 1.205, 13.008], [6.566, 6.199, 19.877], [6.092, 2.602, 19.988], [9.301, 2.144, 15.762], [3.789, 2.334, 17.174], [1.717, 3.602, 17.722], [5.03, 8.554, 16.028], [8.49, 10.04, 15.085], [5.703, 0.984, 17.747], [6.598, 9.466, 19.914], [2.673, 9.148, 18.479], [7.887, 1.457, 12.134], [9.103, 2.479, 17.752], [5.198, 4.33, 18.112], [5.528, 2.88, 17.143], [9.911, 5.095, 15.696], [6.361, 4.295, 21.903], [4.608, -0.166, 16.679], [0.712, 4.777, 16.725], [9.587, 0.76, 14.746], [10.537, 1.285, 17.987], [3.445, 1.536, 19.91], [5.145, 6.874, 16.522], [1.524, 3.778, 15.321]]}, "run_times": ["melt and quench of 2 cells with the learned potential PET-MAD, 64 runs (172 atoms): 3,094 to 6,171 s each on 4 vCPUs (AMD EPYC, Intel Xeon).", "r²SCAN relaxation, 128 runs (172 atoms): 133 to 1,219 s each on 16 vCPUs (AMD EPYC, Intel Xeon).", "HSE06 single point, 4 runs (172 atoms): 680 to 1,584 s each on 16 vCPUs (AMD EPYC, Intel Xeon)."]}